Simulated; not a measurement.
{"material": "amorphous SiO₂/largely crystalline HfO₂ with an oxide layer of 75% Sr and 25% V", "family": "dipole layers between amorphous silica and largely crystalline hafnia", "design": {"dopant": "V", "codopant": "Sr", "share": 75}, "added_cations_1e14_per_cm2": {"Sr": 5.44, "V": 1.81}, "method": "Learned potentials made this structure. NEP89 quenched the two films, and PET-MAD relaxed them, and then, with every mass set to 25 u, melted the middle of the stack at 5000 K, held it at 3200 K for 4.5 ps, cooled it to 1400 K in 9 ps and then to 100 K, and relaxed it. r²SCAN at 500 eV (PAW, Γ point, dipole correction) then relaxed it for up to 12 steps, towards 0.12 eV/Å. Atoms tagged 0 stayed where the potentials put them, and those tagged 2 moved as one body. The undoped stacks' and crystalline oxides' values were calculated beforehand in the DFT code, with the same PAW files. A threshold shift is the vacuum step of a blank, which is the same stack with a layer of HfO₂, less this stack's.", "check_against_measurements": "This method missed its check: for six elements, differences between mean shifts were 0.32 V off, where 0.25 was allowed and predicting no change gives 0.44. That supports a large change's direction, and not its size. The other quantities are unchecked. Measured with Sr alone, in other stacks: the most negative of five caps of unknown dose (Kirsch et al., Applied Physics Letters, 2008), whose shifts were 0.25 to 0.6 V in size (Sivasubramani et al., VLSI Symposium 2007). No measured shift was compared for V.", "limits": "There is no silicon channel, gate metal or fixed charge, and the layer was put at the interface by hand. The potentials have no explicit long-range electrostatics. PET-MAD's energies favour large dipoles more than r²SCAN's do, so it probably exaggerates differences between layers. The slab's free faces can set its gap. The melt's height is fixed by an assumed volume for each oxide, which the added thickness mostly repeats.", "note": "This is one small glass. Its step scatters from glass to glass by 0.6 to 1.2 V, depending on the layer, so only the mean of many is a prediction. A state's shares are as the DFT code divides it among the atoms, and another division would give other shares.", "zero_of_the_shifts": "The blank only adds HfO₂ to HfO₂, which should shift nothing, yet its vacuum step lies 0.26 ± 0.05 V from that of the stack with no layer, for an unknown cause. So the zero of these shifts is unsure by about that much, and those from the blank were mostly more negative than the measured ones.", "threshold_shift_of_all_cells_V": {"mean": -0.966, "standard_error": 0.083, "cells": 128, "mean_from_the_stack_with_no_layer": -0.702}, "r2SCAN": {"vacuum_step_hafnia_less_silica_eV": -0.667, "slab_gap_eV": 2.347, "highest_filled_state_shares": {"O": 0.93, "Si": 0.0, "Hf": 0.03, "V": 0.01, "Sr": 0.03}, "lowest_empty_state_shares": {"O": 0.27, "Si": 0.0, "Hf": 0.04, "V": 0.69, "Sr": 0.0}, "threshold_shift_V": -1.163, "largest_force_left_eV_per_angstrom": 0.081, "dopants": {"Sr": {"effective_coordination_number": 5.55, "oxygen_bond_angstrom": 2.56, "share_of_its_oxygens_on_Si": 0.39, "share_of_its_oxygens_on_Hf": 0.61}, "V": {"effective_coordination_number": 3.43, "oxygen_bond_angstrom": 1.731, "share_of_its_oxygens_on_Si": 0.12, "share_of_its_oxygens_on_Hf": 0.62}}, "Si_O_Si_bridges": 45, "oxygens_on_one_Si": 6, "O_O_bonds": 0}, "structure_from_the_learned_potentials": {"cell_angstrom": [10.5, 10.5, 29.0], "elements": "O O Si O O Si O O O O Si Si O Si O O Si Si Si O Si O O O Si Si O O O O Si Si O O O O Si O O O O O Si O Si Si O Si O O O O Si O O O O O O O O Si O Si Si Si O O Si O O O O O Hf O O O O O O Hf Hf Hf Hf O Hf Hf O O O O O O O Hf O Hf O O O O O O Hf O Hf Hf O O Hf O Hf O O O O O Hf Hf Hf O O Hf O O O Hf O O O Hf Hf O O Hf O O O O Hf Hf O O V Sr Sr Sr Sr O O O O O O Sr O O O O O V Sr", "tags": "1001110011011110011100101001010001101000000101000011000101100111111101012112212121111221111122222121122112221122212211111111222211122122121122221111111111111111111", "positions_angstrom": [[1.174, 3.638, 12.182], [4.109, 6.675, 7.306], [1.584, 4.051, 7.829], [9.06, 9.13, 12.136], [5.688, 3.733, 10.582], [1.162, 4.618, 10.934], [2.352, 7.379, 5.553], [8.678, 5.124, 7.446], [3.712, 2.079, 10.287], [8.682, 3.464, 9.52], [1.629, 8.667, 6.274], [8.757, 4.386, 10.853], [0.154, 2.664, 16.193], [1.839, 8.988, 9.444], [6.372, 9.436, 12.121], [1.655, 8.47, 7.9], [7.398, 9.168, 8.362], [2.183, 8.262, 13.663], [7.787, 9.832, 11.399], [4.866, 6.3, 10.979], [3.836, 0.393, 6.131], [2.869, 3.189, 7.361], [3.285, 7.516, 12.696], [0.127, 3.354, 7.665], [3.344, 6.895, 11.185], [7.943, 5.652, 6.082], [7.91, 9.407, 5.262], [0.518, 9.102, 10.422], [6.96, 10.434, 7.442], [2.978, 8.022, 10.087], [5.672, 6.67, 7.726], [6.789, 10.482, 5.821], [5.194, 10.15, 5.581], [2.327, 0.031, 9.523], [3.765, 10.173, 12.577], [5.534, 3.272, 6.488], [0.052, 9.723, 11.861], [0.074, 8.82, 5.786], [6.182, 8.06, 8.422], [6.534, 6.389, 6.395], [7.602, 4.289, 5.21], [2.514, 9.981, 5.879], [3.943, 3.288, 6.132], [4.931, 10.328, 10.107], [9.007, 8.393, 5.988], [5.075, 10.434, 11.764], [3.984, 0.674, 7.737], [2.973, 6.073, 6.3], [8.116, 2.613, 7.113], [3.692, 1.853, 5.377], [8.605, 1.623, 14.042], [1.675, 4.148, 9.455], [9.042, 3.619, 7.961], [3.614, 4.779, 5.478], [7.008, 1.477, 5.177], [7.505, 5.456, 10.894], [8.846, 6.849, 5.435], [2.156, 5.856, 11.221], [8.799, 3.33, 12.114], [8.65, 8.45, 7.586], [5.913, 5.393, 8.694], [3.788, 0.709, 9.349], [10.406, 0.878, 12.093], [8.953, 1.725, 12.492], [4.764, 2.75, 11.422], [5.981, 5.28, 10.315], [10.13, 5.232, 10.804], [5.56, 1.481, 12.032], [7.038, 2.917, 5.947], [7.833, 9.471, 9.848], [1.665, 5.462, 7.051], [4.048, 3.468, 12.663], [0.461, 5.954, 23.817], [3.276, 6.342, 17.992], [2.939, 4.257, 19.623], [8.102, 7.695, 21.808], [5.381, 0.7, 22.003], [5.641, 6.127, 16.589], [8.146, 2.443, 23.762], [4.229, 9.478, 20.119], [0.456, 2.454, 23.822], [5.397, 9.357, 17.829], [3.034, 7.826, 19.547], [10.323, 5.842, 18.417], [2.473, 7.286, 16.336], [0.454, 9.456, 23.823], [6.854, 4.194, 23.39], [4.449, 3.982, 14.717], [9.345, 9.489, 20.141], [5.972, 9.21, 16.023], [1.06, 7.277, 19.226], [9.379, 2.452, 20.08], [8.102, 4.192, 21.804], [8.146, 9.44, 23.768], [5.381, 4.199, 22.0], [1.604, 7.705, 23.394], [0.131, 0.702, 22.006], [3.071, 0.646, 19.674], [2.851, 7.711, 21.807], [1.858, 1.657, 18.446], [9.094, 4.161, 17.976], [8.101, 0.691, 21.81], [5.381, 7.703, 22.002], [6.958, 2.296, 19.288], [5.405, 2.63, 18.041], [0.129, 7.704, 22.007], [4.266, 2.45, 22.289], [6.852, 7.695, 23.393], [7.086, 10.275, 18.362], [3.971, 2.51, 20.122], [1.602, 0.704, 23.397], [8.151, 5.939, 23.763], [9.517, 2.449, 22.291], [4.03, 4.044, 17.963], [5.705, 2.448, 23.817], [2.897, 9.456, 23.767], [1.086, 4.25, 18.963], [9.217, 5.725, 20.118], [8.015, 4.1, 19.7], [0.077, 9.055, 18.559], [0.078, 2.523, 18.072], [0.922, 8.785, 16.669], [4.446, 0.806, 18.01], [8.287, 0.652, 19.647], [2.852, 4.202, 21.804], [2.902, 5.954, 23.758], [2.899, 2.458, 23.765], [9.519, 5.948, 22.291], [9.287, 5.995, 15.153], [9.406, 7.513, 17.554], [3.857, 5.944, 20.233], [9.515, 9.451, 22.294], [6.85, 0.694, 23.394], [9.698, 0.574, 18.076], [5.708, 5.948, 23.814], [4.269, 5.951, 22.285], [5.503, 7.5, 18.781], [0.131, 4.199, 22.006], [3.39, 8.766, 17.637], [9.142, 8.624, 15.042], [1.606, 4.202, 23.392], [4.264, 9.452, 22.292], [5.704, 9.448, 23.82], [2.852, 0.708, 21.81], [10.011, 7.402, 15.703], [5.486, 7.384, 14.276], [8.069, 0.07, 15.901], [1.132, 4.446, 14.715], [2.282, 1.616, 12.752], [6.289, 4.744, 18.84], [3.372, 5.646, 15.161], [2.952, 2.566, 14.947], [3.105, 8.735, 14.911], [6.045, 4.958, 14.094], [1.2, 9.363, 12.956], [2.522, 0.534, 16.217], [7.987, 0.924, 11.47], [0.898, 6.046, 16.676], [1.142, 7.231, 14.44], [5.842, 2.912, 16.143], [1.707, 9.65, 19.571], [5.137, 5.954, 18.106], [7.916, 3.91, 15.058]]}, "structure_after_r2SCAN": {"cell_angstrom": [10.5, 10.5, 29.0], "elements": "O O Si O O Si O O O O Si Si O Si O O Si Si Si O Si O O O Si Si O O O O Si Si O O O O Si O O O O O Si O Si Si O Si O O O O Si O O O O O O O O Si O Si Si Si O O Si O O O O O Hf O O O O O O Hf Hf Hf Hf O Hf Hf O O O O O O O Hf O Hf O O O O O O Hf O Hf Hf O O Hf O Hf O O O O O Hf Hf Hf O O Hf O O O Hf O O O Hf Hf O O Hf O O O O Hf Hf O O V Sr Sr Sr Sr O O O O O O Sr O O O O O V Sr", "tags": "1001110011011110011100101001010001101000000101000011000101100111111101012112212121111221111122222121122112221122212211111111222211122122121122221111111111111111111", "positions_angstrom": [[1.186, 3.52, 12.082], [4.109, 6.675, 7.306], [1.584, 4.051, 7.829], [9.135, 9.101, 12.107], [5.821, 3.638, 10.493], [1.202, 4.58, 10.912], [2.352, 7.379, 5.553], [8.678, 5.124, 7.446], [3.805, 2.021, 10.235], [8.71, 3.456, 9.517], [1.629, 8.667, 6.274], [8.818, 4.367, 10.854], [0.471, 2.276, 15.91], [1.912, 8.902, 9.44], [6.474, 9.415, 12.107], [1.655, 8.47, 7.9], [7.398, 9.168, 8.362], [2.301, 8.188, 13.523], [7.872, 9.809, 11.367], [4.938, 6.191, 10.977], [3.836, 0.393, 6.131], [2.869, 3.189, 7.361], [3.426, 7.523, 12.544], [0.127, 3.354, 7.665], [3.421, 6.792, 11.109], [7.943, 5.652, 6.082], [7.91, 9.407, 5.262], [0.593, 8.975, 10.406], [6.96, 10.434, 7.442], [3.046, 7.864, 9.96], [5.672, 6.67, 7.726], [6.789, 10.482, 5.821], [5.194, 10.15, 5.581], [2.434, -0.073, 9.594], [3.852, 10.131, 12.517], [5.534, 3.272, 6.488], [0.133, 9.659, 11.814], [0.074, 8.82, 5.786], [6.182, 8.06, 8.422], [6.534, 6.389, 6.395], [7.602, 4.289, 5.21], [2.514, 9.981, 5.879], [3.943, 3.288, 6.132], [5.042, 10.277, 10.073], [9.007, 8.393, 5.988], [5.175, 10.392, 11.736], [3.984, 0.674, 7.737], [2.973, 6.073, 6.3], [8.116, 2.613, 7.113], [3.692, 1.853, 5.377], [8.739, 1.482, 13.929], [1.722, 4.15, 9.435], [9.042, 3.619, 7.961], [3.614, 4.779, 5.478], [7.008, 1.477, 5.177], [7.565, 5.431, 10.888], [8.846, 6.849, 5.435], [2.223, 5.774, 11.267], [8.885, 3.283, 12.084], [8.65, 8.45, 7.586], [5.913, 5.393, 8.694], [3.868, 0.638, 9.346], [10.499, 0.817, 11.958], [9.063, 1.667, 12.39], [4.868, 2.698, 11.35], [6.059, 5.204, 10.293], [10.185, 5.221, 10.791], [5.651, 1.44, 12.0], [7.038, 2.917, 5.947], [7.894, 9.41, 9.832], [1.665, 5.462, 7.051], [4.092, 3.437, 12.524], [0.664, 5.554, 23.49], [3.505, 6.003, 17.658], [3.12, 3.842, 19.313], [8.304, 7.295, 21.481], [5.584, 0.3, 21.676], [5.893, 5.618, 16.311], [8.348, 2.044, 23.436], [4.443, 9.081, 19.807], [0.658, 2.054, 23.495], [5.582, 8.974, 17.549], [3.213, 7.43, 19.26], [10.508, 5.488, 18.104], [2.65, 7.025, 16.08], [0.657, 9.057, 23.496], [7.056, 3.795, 23.063], [4.644, 3.774, 14.583], [9.518, 9.111, 19.828], [6.152, 8.799, 15.747], [1.261, 6.903, 18.908], [9.582, 2.082, 19.759], [8.304, 3.793, 21.478], [8.348, 9.04, 23.442], [5.583, 3.8, 21.673], [1.806, 7.305, 23.067], [0.333, 0.302, 21.679], [3.274, 0.238, 19.362], [3.054, 7.311, 21.48], [2.046, 1.315, 18.208], [9.276, 3.805, 17.626], [8.304, 0.292, 21.483], [5.583, 7.303, 21.675], [7.175, 1.922, 18.98], [5.585, 2.249, 17.791], [0.331, 7.305, 21.68], [4.468, 2.051, 21.962], [7.054, 7.296, 23.066], [7.25, 9.932, 18.06], [4.196, 2.115, 19.796], [1.804, 0.305, 23.07], [8.353, 5.539, 23.436], [9.719, 2.049, 21.965], [4.213, 3.681, 17.655], [5.907, 2.048, 23.49], [3.099, 9.056, 23.441], [1.275, 3.899, 18.637], [9.421, 5.339, 19.8], [8.212, 3.723, 19.386], [0.268, 8.705, 18.278], [0.282, 2.167, 17.777], [1.067, 8.496, 16.41], [4.626, 0.431, 17.694], [8.485, 0.279, 19.33], [3.055, 3.803, 21.477], [3.104, 5.555, 23.431], [3.102, 2.058, 23.439], [9.721, 5.549, 21.964], [9.5, 5.736, 14.854], [9.576, 7.172, 17.287], [4.057, 5.526, 19.892], [9.717, 9.052, 21.968], [7.053, 0.295, 23.068], [9.878, 0.222, 17.768], [5.911, 5.549, 23.487], [4.471, 5.552, 21.959], [5.737, 7.108, 18.445], [0.333, 3.8, 21.679], [3.567, 8.423, 17.4], [9.296, 8.376, 14.826], [1.809, 3.802, 23.065], [4.467, 9.052, 21.966], [5.906, 9.048, 23.494], [3.054, 0.309, 21.484], [10.182, 7.151, 15.45], [5.642, 7.061, 14.026], [8.149, -0.202, 15.631], [1.312, 4.204, 14.51], [2.367, 1.524, 12.548], [6.456, 4.352, 18.612], [3.586, 5.49, 14.896], [3.163, 2.376, 14.733], [3.234, 8.589, 14.772], [6.224, 4.652, 13.819], [1.292, 9.334, 12.909], [2.673, 0.33, 15.919], [8.077, 0.901, 11.361], [1.086, 5.762, 16.382], [1.296, 7.062, 14.184], [6.039, 2.572, 15.913], [1.897, 9.268, 19.306], [5.321, 5.554, 17.826], [8.072, 3.717, 14.951]]}, "run_times": ["melt and quench of 2 cells with the learned potential PET-MAD, 64 runs (163 atoms): 2,560 to 5,248 s each on 4 vCPUs (AMD EPYC, Intel Xeon).", "r²SCAN relaxation, 128 runs (163 atoms): 107 to 1,574 s each on 16 vCPUs (AMD EPYC, Intel Xeon).", "HSE06 single point, 4 runs (163 atoms): 439 to 1,027 s each on 16 vCPUs (AMD EPYC, Intel Xeon)."]}